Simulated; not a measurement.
{"formula": "TlPbSbBr6", "space_group": "P-31c", "property": "Bader charges", "method": {"name": "r²SCAN+rVV10, with Bader's analysis of the density", "program": "our DFT code", "known_error": "In our tests on over 100 crystals, our DFT code's and VASP's mean charges of an element differed by 0.01 e in the median, and by about 0.3 e at most, in perchlorates, where our DFT code's match a calculation with all the electrons."}, "notes": ["A Bader charge is not an oxidation state: in a salt it's usually smaller, and in an alloy it also counts how the atoms share the space.", "Our own script averages the atoms' charges, and gives any maximum of the density on a bond between two like atoms of a non-metal or metalloid to those atoms.", "The values leave out spin–orbit coupling.", "The remaining notes are on the crystal's structure and ground state.", "Without spin–orbit coupling, the gap in r²SCAN+rVV10 of a halide of Tl or Pb is typically about 10% too narrow.", "With spin–orbit coupling a gap in r²SCAN+rVV10 is usually too narrow, so it needn't be nearer the real one than the gap without."], "values": {"mean_charges_e": {"Tl": 0.72, "Pb": 1.21, "Sb": 1.44, "Br": -0.56}, "mean_basin_volumes_Å3": {"Tl": 32.9, "Pb": 25.6, "Sb": 20.5, "Br": 41.0}}, "structure": {"cell": {"a": 7.51, "c": 13.662}, "sites": [["Tl", "2b", 0, 0, 0], ["Pb", "2c", "1/3", "2/3", 0.25], ["Sb", "2d", "2/3", "1/3", 0.25], ["Br", "12i", 0.0215, 0.3763, 0.6274]], "relaxed_in": "r²SCAN+rVV10", "starting_structure": "a calculated one from the Alexandria database"}, "ground_state": {"method": "r²SCAN+rVV10", "program": "our DFT code", "energy_above_hull_meV_per_atom": 52, "magnetic_order": "none"}, "notes_on_the_results": {"notes": ["The basins leave out 3% of the cell, where the density is under 0.001 electrons per bohr³."]}, "run_times": {"this_property": ["Our DFT code, r²SCAN+rVV10 single point with Bader charges (18 atoms, 75 k-points): 15 s on 16 vCPUs (Intel Xeon)."]}}